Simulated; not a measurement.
{"formula": "K2ZrAs2S6", "space_group": "P-3", "property": "spin–orbit splittings at the band edges", "method": {"name": "r²SCAN with spin–orbit coupling", "program": "dft", "known_error": "In our tests on 11 semiconductors with no atom heavier than tellurium, r²SCAN's split-off energies were typically 5% under the measured ones (in Carrier and Wei, arXiv:cond-mat/0403409), while its gaps are usually too narrow, and its spin splittings have had only one test against measurement (Sakano et al., arXiv:1205.3005)."}, "notes": ["The bands, and so the gap, were made self-consistent with spin–orbit coupling, with no atom moved.", "The crystal has an inversion, which with time reversal keeps every level twofold, so no band's spins are split.", "Coordinates of k are in the reciprocal axes of the conventional cell.", "The remaining notes are on the crystal's structure and ground state.", "The gap in r²SCAN+rVV10 is typically 20 to 30% too narrow, by our tests."], "structure": {"cell": {"a": 6.74, "c": 7.108}, "sites": [["K", "2d", "1/3", "2/3", 0.413], ["Zr", "1a", 0, 0, 0], ["As", "2d", "1/3", "2/3", 0.9359], ["S", "6g", 0.0955, 0.3388, 0.7787]], "relaxed_in": "r²SCAN+rVV10", "starting_structure": "a guess, made by putting other elements into another crystal's structure, and relaxing or resizing it with learned potentials"}, "values": {"r²SCAN_gap_without_the_coupling_eV": 2.01, "r²SCAN_gap_with_the_coupling_eV": 2.01, "valence_top_at": "near k = (0.42, −0.19, 0.31)", "conduction_bottom_at": "M", "valence_spin_splitting_meV": 0, "valence_spin_splitting_coefficient_α_eV_Å": 0, "conduction_spin_splitting_meV": 0, "conduction_spin_splitting_coefficient_α_eV_Å": 0}, "ground_state": {"method": "r²SCAN+rVV10", "program": "dft", "energy_above_hull_meV_per_atom": 0, "magnetic_order": "none"}, "notes_on_the_results": {"notes": ["Without the coupling, neither edge is a threefold level that lies clear of the other bands, so no split-off energy is given."]}, "run_times": {"this_property": ["r²SCAN single point, 2 runs (11 atoms): 6 s (4×4×4 k-mesh) and 8 s (150 k-points) on 4 vCPUs (AMD EPYC).", "r²SCAN single point with band energies, 2 runs (11 atoms, 4×4×4 k-mesh): 14 s (bands at 30 k-points) and 18 s (bands at 49 k-points) on 4 vCPUs (Intel Xeon).", "r²SCAN single point with band energies (11 atoms, 4×4×4 k-mesh, bands at 62 k-points): 7 s on 16 vCPUs (AMD EPYC).", "r²SCAN+SOC single point with band energies (11 atoms, 4×4×4 k-mesh, with a search for the band edges over many further k-points): 10 s on 16 vCPUs (AMD EPYC).", "Together these used 7.6 vCPU-minutes."]}}